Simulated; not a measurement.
{"formula": "RbPbClF2", "space_group": "Cmcm", "property": "spin–orbit splittings at the band edges", "method": {"name": "r²SCAN with spin–orbit coupling", "program": "dft", "known_error": "In our tests on 11 semiconductors with no atom heavier than tellurium, r²SCAN's split-off energies were typically 5% under the measured ones (in Carrier and Wei, arXiv:cond-mat/0403409), while its gaps are usually too narrow, and its spin splittings have had only one test against measurement (Sakano et al., arXiv:1205.3005)."}, "notes": ["The bands, and so the gap, were made self-consistent with spin–orbit coupling, with no atom moved.", "The crystal has an inversion, which with time reversal keeps every level twofold, so no band's spins are split.", "Coordinates of k are in the reciprocal axes of the conventional cell.", "The remaining notes are on the crystal's structure and ground state.", "Without spin–orbit coupling, the gap in r²SCAN of a halide of Tl or Pb is typically about 10% too narrow.", "With spin–orbit coupling a gap in r²SCAN is usually too narrow, so it needn't be nearer the real one than the gap without."], "structure": {"cell": {"a": 6.081, "b": 13.311, "c": 5.716}, "sites": [["Rb", "4c", 0, 0.1243, 0.25], ["Pb", "4c", 0, 0.4028, 0.25], ["Cl", "4c", 0, 0.7474, 0.25], ["F", "8e", 0.2832, 0, 0]], "relaxed_in": "r²SCAN", "starting_structure": "a calculated one from the Open Quantum Materials Database"}, "values": {"r²SCAN_gap_without_the_coupling_eV": 4.76, "r²SCAN_gap_with_the_coupling_eV": 4.33, "valence_top_at": "near k = (0.53, 0, 0)", "conduction_bottom_at": "near k = (0.33, 0, 0)", "valence_spin_splitting_meV": 0, "valence_spin_splitting_coefficient_α_eV_Å": 0, "conduction_spin_splitting_meV": 0, "conduction_spin_splitting_coefficient_α_eV_Å": 0}, "ground_state": {"method": "r²SCAN", "program": "dft", "energy_above_hull_meV_per_atom": 11, "magnetic_order": "none"}, "notes_on_the_results": {"notes": ["Without the coupling, neither edge is a threefold level that lies clear of the other bands, so no split-off energy is given."]}, "run_times": {"this_property": ["r²SCAN+SOC single point with band energies (10 atoms, 48 k-points, with a search for the band edges over many further k-points): 14 s on 16 vCPUs (Intel Xeon)."]}}